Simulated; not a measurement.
{"formula": "ZrRhAu", "space_group": "I4mm", "property": "electric field gradients and quadrupole couplings", "method": {"name": "r²SCAN", "program": "dft", "known_error": "These runs use's own PAW data, which differ from the ground state's."}, "notes": ["The gradients are for atoms at rest. Vzz is the tensor's principal value of largest size. A coupling is the size of eQVzz/h, for the isotope's tabulated quadrupole moment Q (Stone, IAEA, INDC(NDS)-0833, 2021).", "Spin–orbit coupling is left out, which can move the gradients at and beside Au. In our tests it moved some heavy elements' by next to nothing, and Bi's in Bi₂Se₃ by over half."], "caution": "Some of these results are doubtful; see the notes after them.", "values": {"sites": {"Zr": {"Vzz_1e21_V_per_m2": 1.97, "asymmetry": 0.0, "isotope": "91Zr", "quadrupole_coupling_size_MHz": 8.4, "highest_NQR_line_MHz": 2.52}, "Rh": {"Vzz_1e21_V_per_m2": -14.4, "asymmetry": 0.0}, "Au": {"Vzz_1e21_V_per_m2": -23.8, "asymmetry": 0.0, "Vzz_axis": "along c (along its bonds to Rh and Zr)", "isotope": "197Au", "quadrupole_coupling_size_MHz": 315, "highest_NQR_line_MHz": 157}}}, "structure": {"cell": {"a": 3.444, "c": 8.897}, "sites": [["Zr", "2a", 0, 0, 0], ["Rh", "2a", 0, 0, 0.3546], ["Au", "2a", 0, 0, 0.6756]], "relaxed_in": "r²SCAN", "starting_structure": "a calculated one from the Alexandria database"}, "ground_state": {"method": "r²SCAN", "program": "dft", "energy_above_hull_meV_per_atom": 40, "magnetic_order": "none"}, "notes_on_the_results": {"notes": ["By Löwdin's projections in the DFT code, Au's d orbitals hold 9.58 electrons, and dxy + dx²−y² − (dxz + dyz)/2 − dz² is +0.04, with z along the axis of Vzz. These counts move charge from anions to cations, so they compare only between sites with like neighbours, and to about 0.03 electron. A positive imbalance makes Vzz more positive, but uneven p orbitals, which aren't counted, often outweigh it.", "The gradient at Au is less sure than the known error says. Those of linear gold(I) were 11 to 38% too small, and those of square-planar gold(III) up to 1.9 mm/s off, most of all where the measured one is near zero.", "At Zr and Rh, a coarser mesh of k-points may change the gradient by up to a quarter, or by 0.04 × 10²¹ V/m² where it is small."]}, "run_times": {"this_property": ["r²SCAN single point with electric field gradients (3 atoms, 19,773 k-points): 54 s on 4 vCPUs (Intel Xeon).", "r²SCAN single point with electric field gradients on a coarser k-mesh as a check (3 atoms, 7,776 k-points): 42 s on 4 vCPUs (Intel Xeon).", "r²SCAN single point (3 atoms, 4,000 k-points): 21 s on 4 vCPUs (AMD EPYC).", "Together these used 7.8 vCPU-minutes."]}}